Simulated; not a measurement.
{"series": "Guests put into the same voids of amorphous Ti₄₂C₁₇N₄₁, in which only the guest changes", "guest": "Be", "host": "amorphous Ti₄₂C₁₇N₄₁", "what": "One extra Be atom, put in turn into each cell's roomiest void and the roomiest that lies 4.5 Å or more from that, and the lowest way that was found out of the place in which it comes to rest. That can be the site of a host atom, which it has pushed away. These are single hops, often uphill or with neighbours moving too, and not a path across the film.", "method": "Plane-wave PAW DFT in our DFT code, in neutral cells at the host's own lattice, with a Gaussian smearing of 0.1 eV and no vibrational terms. r²SCAN relaxed the atoms to about 0.025 eV/Å, and ran climbing-image elastic bands to 0.06, at the one k-point (¼, ¼, ¼) and without the program's default test that a top has only one unstable direction. Its energies are single points with a search for lower electronic states, on a shifted 2×2×2 mesh, with a smooth cutoff centred on 510 eV, and are extrapolated to no smearing. PBEsol and RPBE have the same structures, scaled to the host's volume in that functional, with no relaxation or search of their own, so a very low barrier can come out negative. They start from r²SCAN's state, or for a foreign guest from V to Ni afresh, with a moment on it.", "search": "The learned potential PET-MAD-S 1.6 let the guest fall, up to six times, to any lower state that it found within 2 Å or behind a barrier under 0.3 eV. It then pulled it in up to 16 directions until it rested in a well 2 Å or more away, and relaxed up to six of those paths. r²SCAN ran up to four of the lowest. From r²SCAN's start, another learned potential then made bands to up to 32 points around the guest, and r²SCAN ran up to three of the lowest. Where r²SCAN met a lower start, both searches proposed again from there, for up to six rounds in all. r²SCAN's lowest band from the last start that moves the guest 1.8 Å or more is given, with any that ends in a well preferred.", "definitions": "The solution energy is the cell's with the guest, less the host's and that of an atom of the guest's element. Where the host relaxed to a lower state once the guest was taken out, that state is the reference (host_settled_by_eV). The barrier is the path's top over its start, and the top over the element is the sum of those two. Any settling of the glass along the path counts in its top and end. An element's reference is its crystal, relaxed in each functional: hexagonal close-packed Be. A rate is (kT/h) exp(−barrier/kT), with that prefactor assumed, for a guest that is already at the start. It ignores the hop back, and so is no rate of diffusion. Neighbours lie within 0.45 Å of the sum of the two covalent radii. Charges and volumes are Bader's, and are null where the program warned of unstable basins at or beside the guest, and for Be, whose charges proved erratic. Moments are Hirshfeld's, and in a host that is otherwise no magnet a small one on the cell alone may be an artefact. atoms_near lists those within 3.6 Å of the guest, by their x, y and z from it in Å. band is at the one k-point, and gives each image's distance of the guest from its start in Å, and its energy in eV. Of the other bands, an unfinished one was usually stopped as too high, so its top is no saddle, and one to no well ends under 0.05 eV below its top. band's_warnings are the program's own codes. estimated_change_at_a_relaxed_volume_eV comes from the pressures and the bulk modulus, and isn't included in any value.", "lab_check": "This missed its check. It rests on three loose measurements of Cu's activation energy, with a mark of 25% on average. The last probably includes the energy of solution, and our mean top over the element is 58% under it. We found no value that we could use for amorphous Ta–N, Ta–Si–N, Ti–Si–N, W–N or a carbide. In 32 scored cases in metallic glasses the same barrier was on average 53% off, and too low in all. So these single hops' barriers and rates shouldn't be taken for those of long-range diffusion. No solution energy was checked.", "known_errors": "Sites differ, so in nitrides and carbides a case's mean solution energy has a standard error of about 0.24 eV (34% of its typical size), and its mean barrier one of 0.23 eV (18%). In other hosts those are 0.16 eV (26%) and 0.18 eV (16%). A missed path leaves a barrier too high, and a missed site leaves a solution energy too high and usually its barrier too low. A settling of the glass that no run exposed counts as binding, and leaves a solution energy too low. The later rounds of the search lowered the first round's top by over 0.1 eV in 161 of 791 voids. In 5% of hops the motion across the top is chiefly the host's, so the barrier of the guest's own step may differ. In 15 cases, a search twice as hard from another seed moved 90 solution energies by a mean of 0.24 eV (31% of their mean size): 22 down and 14 up by over 0.1 eV, and at worst by 2.0. It moved 88 barriers by a mean of 0.29 eV (22% of their mean size): 22 down and 24 up by over 0.1 eV, and at worst by 2.5. It moved those 15 cases' mean barriers by a mean of 0.16 eV (12% of their mean size). Going from the one k-point to the mesh moved 1309 barriers of voids and vacancies by a mean of 0.05 eV (5% of their mean size), and a 3×3×3 mesh then moved 16 voids' barriers by a mean of 0.02 eV (1% of their mean size). VASP's r²SCAN, on the same structures, differed from 23 barriers by a mean of 0.005 eV (0.5% of their mean size). The test of a top's order left 13 voids' barriers unchanged, 12 of them in metallic glasses. Three more, in trial cells of nitrides, gave no comparison, as the repeat found a lower start. No larger cell was tried.", "the_host": {"cells": "3 periodic cells with no surface, chosen from four or five for a low energy and no strong Bragg peak, though so small a cell can be partly ordered or demixed. Learned potentials quenched them from the melt (NEP89, under 1 GPa, at about 100 K/ps; PET-MAD-S 1.6 at about 800 K/ps), with springs to keep hot anions from pairing. The learned PET-MAD-S 1.6 annealed each briefly and kept whichever of 380 or more local disturbances, swaps of unlike atoms among them, lowered it, and r²SCAN relaxed it to about zero stress. Such a glass can still settle further, and a deposited film can be more porous, less pure or crystalline.", "atoms_in_a_cell": {"C": 20, "N": 50, "Ti": 50}, "in_r²SCAN_without_spin": {"density_g_cm3": 4.28, "one_cell's_rough_bulk_modulus_GPa": 150, "states_at_the_Fermi_level_per_eV_and_atom": 0.25, "mean_Bader_charges_e": {"C": -0.75, "N": -1.59, "Ti": 1.89}}}, "over_the_voids": {"solution_energy_eV": {"count": 6, "mean": {"r²SCAN": -0.56, "PBEsol": -0.77, "RPBE": -0.41}, "r²SCAN's_range": [-1.34, 0.17], "r²SCAN's_standard_error": 0.23, "methods'_agreement_beyond_0.05_eV": {"on_each_member's_sign": {"agree": 4, "disagree": 2}, "on_each_pair's_order": {"agree": 13, "disagree": 0, "too_close_to_tell": 2}}}, "barrier_eV": {"count": 6, "mean": {"r²SCAN": 0.64, "PBEsol": 0.63, "RPBE": 0.6}, "r²SCAN's_range": [0.48, 0.98], "r²SCAN's_standard_error": 0.08, "methods'_agreement_beyond_0.05_eV": {"on_each_member's_sign": {"agree": 6, "disagree": 0}, "on_each_pair's_order": {"agree": 11, "disagree": 1, "too_close_to_tell": 3}}}, "top_over_the_element_eV": {"count": 6, "mean": {"r²SCAN": 0.08, "PBEsol": -0.15, "RPBE": 0.19}, "r²SCAN's_range": [-0.85, 0.81], "r²SCAN's_standard_error": 0.26, "methods'_agreement_beyond_0.05_eV": {"on_each_member's_sign": {"agree": 5, "disagree": 1}, "on_each_pair's_order": {"agree": 14, "disagree": 0, "too_close_to_tell": 1}}}}, "voids": [{"cell": 1, "doubts": ["Some of these results are doubtful; see the notes after them."], "solution_energy_eV": {"r²SCAN": -0.92, "PBEsol": -1.12, "RPBE": -0.78}, "barrier_eV": {"r²SCAN": 0.52, "PBEsol": 0.58, "RPBE": 0.52}, "top_over_the_element_eV": {"r²SCAN": -0.4, "PBEsol": -0.54, "RPBE": -0.26}, "end_over_start_eV": {"r²SCAN": 0.21, "PBEsol": 0.29, "RPBE": 0.2}, "log10_of_the_hop's_rate_per_s": {"100 °C": {"r²SCAN": 5.8, "PBEsol": 5.0, "RPBE": 5.8, "spread": 0.8}, "400 °C": {"r²SCAN": 9.2, "PBEsol": 8.8, "RPBE": 9.2, "spread": 0.4}}, "host_settled_by_eV": {"r²SCAN": 0.27}, "in_r²SCAN": {"start's_distance_from_the_void_Å": 3.7, "at_the_start": {"neighbours": {"C": {"count": 2, "shortest_Å": 1.76, "mean_Å": 1.82}, "N": {"count": 2, "shortest_Å": 1.77, "mean_Å": 1.78}, "Ti": {"count": 3, "shortest_Å": 2.29, "mean_Å": 2.51}}, "charge_e": null, "moment_μB": 0.0, "atoms_near": "C -1.00 -1.25 0.73; N 1.74 0.31 0.08; N -0.51 1.71 0.18; C 0.26 -0.68 -1.73; Ti 0.64 1.46 -1.64; C -0.41 -2.31 0.07; C 0.06 -2.02 -1.34; Ti 1.24 1.59 1.44; C -1.45 -0.96 2.05; Ti -2.02 -1.42 -1.22; Ti 2.68 -0.66 -1.45; Ti -1.73 2.12 1.78; C -0.62 -0.80 3.12; Ti -2.10 2.31 -1.08; C -0.99 1.76 -2.74; N 0.08 1.93 2.99; N 0.71 -0.76 3.42"}, "host_atoms_displaced_over_1_Å_at_the_start": {"N": 1}, "rise_in_the_cell's_pressure_on_insertion_GPa": 0.28, "estimated_change_at_a_relaxed_volume_eV": {"solution_energy": 0.0, "barrier": -0.01}, "at_the_top": {"neighbours": {"C": {"count": 3, "shortest_Å": 1.92, "mean_Å": 1.99}, "N": {"count": 2, "shortest_Å": 1.66, "mean_Å": 1.69}, "Ti": {"count": 3, "shortest_Å": 2.38, "mean_Å": 2.6}}, "charge_e": null, "moment_μB": 0.0, "atoms_near": "N 0.63 1.54 0.11; N 1.33 -1.06 -0.29; C -1.62 -1.00 0.26; C -0.91 0.32 -1.74; C -1.32 -0.92 -1.26; Ti 1.67 0.66 -1.56; Ti -0.21 -2.53 -0.33; C -2.45 -0.03 0.78; Ti -0.73 2.41 -1.38; Ti 2.47 1.65 0.96; Ti -0.16 2.74 1.49; Ti 2.28 -1.71 1.32; N 0.85 2.01 -2.67; C -2.78 0.39 2.07; Ti -3.31 -0.23 -1.11; N -0.60 0.48 3.41; N 1.52 -0.70 -3.09; N -1.85 2.99 0.30"}, "moving_most_across_the_top": "Ti, 3.1 Å from the guest", "at_the_end": {"neighbours": {"C": {"count": 1, "shortest_Å": 2.11, "mean_Å": 2.11}, "N": {"count": 2, "shortest_Å": 1.64, "mean_Å": 1.65}, "Ti": {"count": 3, "shortest_Å": 2.41, "mean_Å": 2.52}}, "charge_e": null, "moment_μB": 0.0}, "jump_Å": 2.87, "neighbours_left_behind": 6, "other_atoms_that_moved_over_1_Å": ["Ti 1.4"], "band": [[0.0, 0.0], [0.5, 0.06], [1.0, 0.11], [1.6, 0.18], [1.7, 0.2], [1.8, 0.52], [1.8, -0.06], [1.9, -0.04], [2.3, 0.19], [2.9, 0.22]], "band's_warnings": ["neb_end_point"], "other_bands'_tops_eV": ["0.90", "1.03", "1.03 (unfinished)", "1.11 (unfinished)"], "moved_with_spin": false, "rise_in_the_cell's_pressure_from_start_to_top_GPa": 0.39}, "notes_on_the_results": {"doubts": ["The motion across the top is chiefly that of other atoms, so the barrier of the hopping atom's own step may differ."]}}, {"cell": 1, "doubts": ["Some of these results are doubtful; see the notes after them."], "solution_energy_eV": {"r²SCAN": -1.34, "PBEsol": -1.52, "RPBE": -1.21}, "barrier_eV": {"r²SCAN": 0.49, "PBEsol": 0.26, "RPBE": 0.48}, "top_over_the_element_eV": {"r²SCAN": -0.85, "PBEsol": -1.26, "RPBE": -0.72}, "end_over_start_eV": {"r²SCAN": 0.45, "PBEsol": 0.19, "RPBE": 0.38}, "log10_of_the_hop's_rate_per_s": {"100 °C": {"r²SCAN": 6.3, "PBEsol": 9.3, "RPBE": 6.4, "spread": 3.0}, "400 °C": {"r²SCAN": 9.5, "PBEsol": 11.2, "RPBE": 9.5, "spread": 1.7}}, "in_r²SCAN": {"start's_distance_from_the_void_Å": 1.8, "at_the_start": {"neighbours": {"N": {"count": 3, "shortest_Å": 1.6, "mean_Å": 1.64}, "Ti": {"count": 5, "shortest_Å": 2.38, "mean_Å": 2.6}}, "charge_e": null, "moment_μB": 0.0, "atoms_near": "N -0.40 0.34 1.52; N -1.35 0.03 -0.96; N 1.13 -1.19 -0.25; Ti 0.47 -0.58 -2.26; Ti 0.32 -1.49 1.92; Ti -2.37 -0.37 0.95; C 0.70 1.54 -2.15; Ti 0.29 2.23 1.64; Ti -1.36 1.91 -1.55; N 1.80 2.34 0.40; N -1.13 2.81 0.14; Ti 0.93 -3.11 -0.59; N -0.07 -2.71 -2.21; Ti -3.10 -0.77 -1.49; N -0.13 -3.35 1.11; Ti 3.10 -1.26 -1.18"}, "host_atoms_displaced_over_1_Å_at_the_start": {}, "rise_in_the_cell's_pressure_on_insertion_GPa": 0.59, "estimated_change_at_a_relaxed_volume_eV": {"solution_energy": -0.01, "barrier": 0.01}, "at_the_top": {"neighbours": {"N": {"count": 2, "shortest_Å": 1.64, "mean_Å": 1.66}, "Ti": {"count": 5, "shortest_Å": 2.64, "mean_Å": 2.77}}, "charge_e": null, "moment_μB": 0.0, "atoms_near": "N -0.43 -1.44 -0.67; N 0.11 1.67 -0.05; N -2.11 0.11 1.02; C 1.74 -0.84 1.34; C 2.16 -1.28 0.07; Ti -1.51 -1.68 1.35; Ti -1.48 1.92 1.15; Ti 1.37 -1.48 -1.86; Ti 1.63 1.98 1.29; Ti 1.22 2.08 -1.63; Ti -1.43 -0.74 -2.56; N 0.18 1.59 2.57; Ti 0.57 -0.21 3.03; C -1.11 1.34 -2.63; N 2.80 1.67 -0.37; N -3.18 -0.21 -1.45; Ti -0.75 -3.32 -1.05"}, "moving_most_across_the_top": "the guest", "at_the_end": {"neighbours": {"C": {"count": 2, "shortest_Å": 1.9, "mean_Å": 1.93}, "N": {"count": 2, "shortest_Å": 1.69, "mean_Å": 1.71}, "Ti": {"count": 6, "shortest_Å": 2.52, "mean_Å": 2.82}}, "charge_e": null, "moment_μB": 0.0}, "jump_Å": 2.27, "neighbours_left_behind": 5, "other_atoms_that_moved_over_1_Å": ["N 1.2"], "band": [[0.0, 0.0], [0.0, 0.14], [0.1, 0.06], [1.0, 0.24], [1.1, 0.2], [1.1, 0.04], [1.8, 0.54], [2.3, 0.48]], "band's_warnings": ["neb_end_point"], "other_bands'_tops_eV": ["0.77", "0.78", "0.85 (to no well)", "1.50 (unfinished)"], "moved_with_spin": false, "rise_in_the_cell's_pressure_from_start_to_top_GPa": -0.51}, "notes_on_the_results": {"doubts": ["The end lies under 0.05 eV below the top, on the band or in the single points, so the guest may fall straight back."]}}, {"cell": 2, "solution_energy_eV": {"r²SCAN": -0.52, "PBEsol": -0.92, "RPBE": -0.34}, "barrier_eV": {"r²SCAN": 0.59, "PBEsol": 0.67, "RPBE": 0.63}, "top_over_the_element_eV": {"r²SCAN": 0.07, "PBEsol": -0.25, "RPBE": 0.29}, "end_over_start_eV": {"r²SCAN": 0.17, "PBEsol": 0.33, "RPBE": 0.01}, "log10_of_the_hop's_rate_per_s": {"100 °C": {"r²SCAN": 4.9, "PBEsol": 3.9, "RPBE": 4.4, "spread": 1.0}, "400 °C": {"r²SCAN": 8.7, "PBEsol": 8.1, "RPBE": 8.5, "spread": 0.6}}, "in_r²SCAN": {"start's_distance_from_the_void_Å": 1.7, "at_the_start": {"neighbours": {"N": {"count": 3, "shortest_Å": 1.61, "mean_Å": 1.65}, "Ti": {"count": 3, "shortest_Å": 2.64, "mean_Å": 2.82}}, "charge_e": null, "moment_μB": 0.0, "atoms_near": "N -1.23 0.39 -0.96; N -0.44 0.03 1.60; N 1.58 0.09 -0.57; C 1.67 0.94 -1.66; Ti 0.70 1.83 1.77; Ti -0.44 0.93 -2.71; Ti 1.08 -0.93 2.56; Ti -2.51 1.77 -0.27; Ti -2.72 -0.90 -1.29; Ti -1.97 -1.37 2.05; N 1.33 2.86 0.14; N 2.37 0.87 2.09; N 2.39 -1.79 1.41; N -1.11 2.68 1.57; Ti 2.93 1.57 0.21; N 1.33 -2.49 -1.87; Ti 2.85 -1.90 -0.50; N -1.90 -2.94 0.80"}, "host_atoms_displaced_over_1_Å_at_the_start": {"Ti": 1}, "rise_in_the_cell's_pressure_on_insertion_GPa": -0.47, "estimated_change_at_a_relaxed_volume_eV": {"solution_energy": -0.01, "barrier": -0.01}, "at_the_top": {"neighbours": {"N": {"count": 3, "shortest_Å": 1.72, "mean_Å": 1.78}, "Ti": {"count": 3, "shortest_Å": 2.35, "mean_Å": 2.7}}, "charge_e": null, "moment_μB": 0.0, "cell's_moment_μB": 0.4, "atoms_near": "N 0.54 -1.23 -1.08; N 1.31 1.12 -0.16; N -0.74 0.60 1.63; N -1.53 1.40 -0.69; Ti -0.25 2.27 0.56; C 1.29 1.93 -1.31; Ti 2.62 -0.86 -0.06; N 2.11 -0.72 1.78; Ti 0.73 0.23 2.89; Ti -0.59 -1.30 -2.69; Ti -3.06 0.07 -0.92; Ti -0.82 1.95 -2.46; N -2.24 -2.06 1.13; Ti 1.81 0.05 -2.76; Ti 0.64 -3.23 -0.59; Ti -2.31 -0.49 2.37; N -2.30 -0.71 -2.50; N -0.02 0.45 -3.56"}, "moving_most_across_the_top": "the guest", "at_the_end": {"neighbours": {"N": {"count": 3, "shortest_Å": 1.53, "mean_Å": 1.57}, "Ti": {"count": 5, "shortest_Å": 2.32, "mean_Å": 2.45}}, "charge_e": null, "moment_μB": 0.0}, "jump_Å": 2.27, "neighbours_left_behind": 3, "other_atoms_that_moved_over_1_Å": ["Ti 1.8"], "band": [[0.0, 0.0], [0.2, 0.01], [0.5, 0.29], [1.0, 0.44], [1.2, 0.34], [1.2, 0.35], [1.1, 0.63], [1.4, 0.47], [1.4, 0.39], [1.8, 0.47], [2.3, 0.2]], "other_bands'_tops_eV": ["1.43", "1.29 (unfinished)", "1.66 (unfinished)", "1.83 (unfinished)"], "moved_with_spin": false, "rise_in_the_cell's_pressure_from_start_to_top_GPa": -0.2}}, {"cell": 2, "solution_energy_eV": {"r²SCAN": -0.76, "PBEsol": -0.91, "RPBE": -0.61}, "barrier_eV": {"r²SCAN": 0.98, "PBEsol": 1.05, "RPBE": 0.92}, "top_over_the_element_eV": {"r²SCAN": 0.22, "PBEsol": 0.14, "RPBE": 0.32}, "end_over_start_eV": {"r²SCAN": -0.37, "PBEsol": -0.42, "RPBE": -0.21}, "log10_of_the_hop's_rate_per_s": {"100 °C": {"r²SCAN": -0.4, "PBEsol": -1.3, "RPBE": 0.4, "spread": 1.7}, "400 °C": {"r²SCAN": 5.8, "PBEsol": 5.3, "RPBE": 6.2, "spread": 0.9}}, "in_r²SCAN": {"start's_distance_from_the_void_Å": 1.4, "at_the_start": {"neighbours": {"N": {"count": 3, "shortest_Å": 1.62, "mean_Å": 1.65}, "Ti": {"count": 2, "shortest_Å": 2.38, "mean_Å": 2.54}}, "charge_e": null, "moment_μB": 0.0, "atoms_near": "N -1.48 0.06 -0.66; N 0.54 0.61 1.45; N 1.35 0.22 -0.96; Ti 1.14 2.09 0.03; C -2.55 0.70 -0.01; Ti 2.30 -0.60 1.26; N -0.22 2.42 -1.75; Ti 0.84 1.04 -2.74; Ti 1.85 -1.52 -1.91; Ti 0.08 -0.19 3.09; Ti -1.54 -1.46 -2.31; Ti -2.01 1.37 -2.10; C -2.45 2.11 -0.05; N 0.03 -2.61 -2.07; N 2.97 1.37 0.97; N -1.82 -1.12 2.68; N 1.28 -1.83 2.61; N -0.65 0.11 -3.46; N -2.56 -2.36 -0.84; Ti -2.78 -2.00 1.10"}, "host_atoms_displaced_over_1_Å_at_the_start": {}, "rise_in_the_cell's_pressure_on_insertion_GPa": 0.45, "estimated_change_at_a_relaxed_volume_eV": {"solution_energy": -0.01, "barrier": -0.01}, "at_the_top": {"neighbours": {"C": {"count": 2, "shortest_Å": 1.81, "mean_Å": 1.89}, "N": {"count": 1, "shortest_Å": 1.58, "mean_Å": 1.58}, "Ti": {"count": 2, "shortest_Å": 2.6, "mean_Å": 2.67}}, "charge_e": null, "moment_μB": 0.0, "atoms_near": "N 1.46 -0.44 0.43; C -1.25 0.86 -0.99; C -1.50 -0.60 -1.11; N -0.39 -1.17 -1.75; N -1.16 1.19 1.97; Ti 2.23 0.71 -1.14; Ti 1.19 -1.39 2.04; N 1.40 2.43 -0.33; C -1.91 2.09 -0.68; N -2.51 -1.38 -0.59; N -0.70 -2.40 1.65; Ti -0.05 2.51 -1.68; Ti -1.40 -0.59 2.64; N 0.93 1.16 -2.82; Ti -0.86 0.08 -3.13; C -0.99 2.46 2.17; Ti 2.89 -1.83 -0.19; N 2.65 -1.02 -2.10"}, "moving_most_across_the_top": "the guest", "at_the_end": {"neighbours": {"N": {"count": 4, "shortest_Å": 1.75, "mean_Å": 1.84}, "Ti": {"count": 3, "shortest_Å": 2.52, "mean_Å": 2.71}}, "charge_e": null, "moment_μB": 0.0}, "jump_Å": 3.39, "neighbours_left_behind": 3, "other_atoms_that_moved_over_1_Å": [], "band": [[0.0, 0.0], [0.6, 0.61], [1.3, 0.26], [1.4, 0.27], [1.4, 0.68], [2.0, 1.0], [2.6, 0.32], [2.9, -0.14], [3.4, -0.31], [3.4, -0.34]], "other_bands'_tops_eV": ["1.16 (unfinished)", "1.16 (unfinished)", "1.30 (unfinished)", "1.46 (unfinished)", "1.93 (unfinished)"], "moved_with_spin": false, "rise_in_the_cell's_pressure_from_start_to_top_GPa": 0.33}}, {"cell": 3, "doubts": ["Some of these results are doubtful; see the notes after them."], "solution_energy_eV": {"r²SCAN": 0.01, "PBEsol": -0.07, "RPBE": 0.15}, "barrier_eV": {"r²SCAN": 0.8, "PBEsol": 0.66, "RPBE": 0.67}, "top_over_the_element_eV": {"r²SCAN": 0.81, "PBEsol": 0.59, "RPBE": 0.81}, "end_over_start_eV": {"r²SCAN": 0.23, "PBEsol": 0.21, "RPBE": 0.0}, "log10_of_the_hop's_rate_per_s": {"100 °C": {"r²SCAN": 2.1, "PBEsol": 4.0, "RPBE": 3.9, "spread": 1.9}, "400 °C": {"r²SCAN": 7.2, "PBEsol": 8.2, "RPBE": 8.2, "spread": 1.0}}, "in_r²SCAN": {"start's_distance_from_the_void_Å": 0.3, "at_the_start": {"neighbours": {"C": {"count": 1, "shortest_Å": 1.82, "mean_Å": 1.82}, "N": {"count": 2, "shortest_Å": 1.68, "mean_Å": 1.69}, "Ti": {"count": 5, "shortest_Å": 2.46, "mean_Å": 2.64}}, "charge_e": null, "moment_μB": 0.0, "atoms_near": "N -0.72 -0.87 -1.24; N -0.87 -0.58 1.35; C 1.48 0.95 -0.49; Ti -0.29 -2.44 0.18; N 1.34 1.15 -1.85; Ti -2.45 -0.10 -0.76; Ti -1.12 1.53 1.90; Ti 1.04 -0.81 -2.33; Ti 0.79 -0.69 2.58; N -2.46 1.51 0.37; Ti 2.76 -1.16 0.54; N 1.40 -2.40 1.26; N 2.30 -1.86 -1.28; N 2.48 0.19 2.09; Ti -2.56 -1.68 1.72"}, "host_atoms_displaced_over_1_Å_at_the_start": {}, "rise_in_the_cell's_pressure_on_insertion_GPa": 0.37, "estimated_change_at_a_relaxed_volume_eV": {"solution_energy": 0.0, "barrier": -0.01}, "at_the_top": {"neighbours": {"N": {"count": 3, "shortest_Å": 1.62, "mean_Å": 1.76}, "Ti": {"count": 4, "shortest_Å": 2.35, "mean_Å": 2.58}}, "charge_e": null, "moment_μB": 0.0, "atoms_near": "N -0.29 -0.90 -1.32; N -0.27 -0.78 1.40; N -1.60 1.22 0.24; Ti -2.10 -0.19 -1.04; Ti -0.46 1.43 1.95; Ti 0.29 -2.51 0.06; C 2.42 0.87 -0.77; N 1.93 0.95 -1.98; Ti 1.41 -0.83 2.49; Ti 1.52 -1.03 -2.44; Ti -2.01 -1.79 1.58; Ti -1.29 3.01 -0.71; N 1.98 -2.50 1.17; N -0.14 3.23 1.14; N -3.03 -1.61 -0.18"}, "moving_most_across_the_top": "the guest", "at_the_end": {"neighbours": {"N": {"count": 4, "shortest_Å": 1.69, "mean_Å": 1.75}, "Ti": {"count": 7, "shortest_Å": 2.37, "mean_Å": 2.64}}, "charge_e": null, "moment_μB": 0.0}, "jump_Å": 3.35, "neighbours_left_behind": 5, "other_atoms_that_moved_over_1_Å": [], "band": [[0.0, 0.0], [0.6, 0.74], [1.0, 0.54], [1.2, -0.42], [1.8, -0.55], [2.2, -0.3], [2.9, -0.79], [3.1, -0.9], [3.2, -0.68], [3.3, 0.16], [3.4, 0.15]], "band's_warnings": ["neb_end_point"], "other_bands'_tops_eV": ["0.74", "0.79", "1.01", "1.22", "1.05 (unfinished)"], "moved_with_spin": false, "rise_in_the_cell's_pressure_from_start_to_top_GPa": 0.23}, "notes_on_the_results": {"doubts": ["Between its ends the band dips 0.9 eV below both, so the barrier isn't that of leaving the lowest state on the way."]}}, {"cell": 3, "solution_energy_eV": {"r²SCAN": 0.17, "PBEsol": -0.1, "RPBE": 0.3}, "barrier_eV": {"r²SCAN": 0.48, "PBEsol": 0.53, "RPBE": 0.41}, "top_over_the_element_eV": {"r²SCAN": 0.65, "PBEsol": 0.43, "RPBE": 0.71}, "end_over_start_eV": {"r²SCAN": -0.58, "PBEsol": -0.57, "RPBE": -0.67}, "log10_of_the_hop's_rate_per_s": {"100 °C": {"r²SCAN": 6.5, "PBEsol": 5.7, "RPBE": 7.4, "spread": 1.7}, "400 °C": {"r²SCAN": 9.6, "PBEsol": 9.2, "RPBE": 10.1, "spread": 0.9}}, "in_r²SCAN": {"start's_distance_from_the_void_Å": 1.2, "at_the_start": {"neighbours": {"N": {"count": 3, "shortest_Å": 1.67, "mean_Å": 1.68}, "Ti": {"count": 3, "shortest_Å": 2.43, "mean_Å": 2.6}}, "charge_e": null, "moment_μB": 0.0, "atoms_near": "N 1.08 1.08 0.66; N 0.43 0.13 -1.62; N -1.07 -1.19 0.54; Ti 2.37 0.10 -0.52; Ti -1.85 -1.23 -1.45; Ti 0.42 2.40 -1.18; C -1.86 -1.09 1.65; N -1.01 2.73 0.06; N -1.78 0.04 2.41; Ti -2.33 1.59 1.18; Ti 0.34 2.65 1.70; N 2.78 -1.07 1.08; C -3.10 0.60 -0.72; Ti 2.27 0.48 2.36; Ti 1.11 -1.45 -2.81; N -0.31 -2.57 -2.14; Ti -0.77 -3.18 1.09; N 1.17 -3.24 0.39"}, "host_atoms_displaced_over_1_Å_at_the_start": {}, "rise_in_the_cell's_pressure_on_insertion_GPa": -0.33, "estimated_change_at_a_relaxed_volume_eV": {"solution_energy": 0.0, "barrier": 0.0}, "at_the_top": {"neighbours": {"N": {"count": 2, "shortest_Å": 1.56, "mean_Å": 1.56}, "Ti": {"count": 4, "shortest_Å": 2.54, "mean_Å": 2.76}}, "charge_e": null, "moment_μB": 0.0, "atoms_near": "N 0.64 0.69 -1.25; N -1.09 -0.84 0.76; Ti -2.11 -0.89 -1.10; Ti 2.44 0.68 -0.23; C -1.80 -0.66 1.91; N -0.39 -2.04 -1.75; N 1.65 2.09 0.92; Ti 0.42 2.80 -0.89; Ti 1.13 -1.05 -2.56; N 1.17 -2.73 0.66; N -1.57 0.48 2.62; N 2.74 -0.52 1.35; Ti -0.76 -2.78 1.40; N -0.98 3.10 0.41; C -3.08 1.05 -0.42; Ti -2.30 2.00 1.51; N 2.95 -0.97 -1.57"}, "moving_most_across_the_top": "the guest", "at_the_end": {"neighbours": {"N": {"count": 3, "shortest_Å": 1.56, "mean_Å": 1.6}, "Ti": {"count": 3, "shortest_Å": 2.45, "mean_Å": 2.53}}, "charge_e": null, "moment_μB": 0.0}, "jump_Å": 2.53, "neighbours_left_behind": 4, "other_atoms_that_moved_over_1_Å": [], "band": [[0.0, 0.0], [0.0, 0.03], [0.1, 0.3], [0.5, 0.45], [1.4, -0.1], [1.9, -0.09], [2.3, -0.51], [2.4, -0.31], [2.5, -0.57]], "other_bands'_tops_eV": ["0.45", "0.45", "1.41 (unfinished)", "1.58 (unfinished)", "1.60 (unfinished)"], "moved_with_spin": false, "rise_in_the_cell's_pressure_from_start_to_top_GPa": 0.83}}], "run_times": ["a search for paths on the learned potential PET-MAD-S 1.6 (121 atoms): 3,278 s on 16 vCPUs (AMD EPYC).", "r²SCAN relaxations and elastic bands in our DFT code, for a guest in a void, 14 runs (121 atoms): 43 to 119 s each on one H100.", "searches for saddles and their ends with a learned potential, and not DFT, 6 runs (121 atoms): 49 to 162 s each on one shared H100.", "a search for paths on the learned potential PET-MAD-S 1.6, 2 runs (121 atoms): 2,994 to 4,863 s each on 4 vCPUs (AMD EPYC).", "searches for lower electronic states, and single points in r²SCAN, PBEsol and RPBE, in our DFT code, 7 runs (120 to 121 atoms): 28 to 121 s each on one H100.", "r²SCAN relaxation of an element's crystal in our DFT code (2 atoms): 7 s on 8 vCPUs (AMD EPYC).", "PBEsol relaxation of an element's crystal in our DFT code (2 atoms): 6 s on 8 vCPUs (AMD EPYC).", "RPBE relaxation of an element's crystal in our DFT code (2 atoms): 6 s on 8 vCPUs (AMD EPYC).", "searches for lower electronic states, and single points in r²SCAN, PBEsol and RPBE, in our DFT code, 3 runs (120 atoms): 31 to 37 s each on one H200."]}